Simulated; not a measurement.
{"formula": "RbAgPuCl5", "space_group": "C2/c", "property": "band gap", "method": {"name": "HSE06, without phonons or spin–orbit coupling", "program": "dft", "known_error": "We have no test on such magnets, and in our tests on four magnetic dioxides of actinides HSE06 missed the measured gap by 0.3 eV on average."}, "notes": ["Spin–orbit coupling, which is left out, splits a partly filled f shell, and may change this gap markedly.", "Coordinates of k are in the reciprocal axes of the conventional cell.", "The remaining notes are on the crystal's structure and ground state.", "A partly filled 5f shell has several states in r²SCAN, and a calculation can end in one that is up to 0.1 eV per atom above the lowest, with another gap and another ranking of the magnetic orders.", "r²SCAN puts the filled 5f levels of plutonium too high and the empty ones too low, so the real gap may be much wider than r²SCAN's, as it was by 1.5 to 2 eV in our tests of three dioxides.", "r²SCAN+rVV10 can choose the wrong magnetic order, or give one to a crystal that really has none."], "caution": "The crystal's structure or ground state is in some doubt; see the notes after the results.", "values": {"band_gap_eV": 3.5, "gap_type": "direct", "valence_top_at": "zone-boundary point k = (0.5, 0.5, 0)", "conduction_bottom_at": "zone-boundary point k = (0.5, 0.5, 0)", "least_direct_gap_eV": 3.5, "band_gap_with_spin_orbit_eV": null}, "structure": {"cell": {"a": 8.584, "b": 12.226, "c": 9.902, "beta": 108.27}, "sites": [["Rb", "4e", 0, 0.3604, 0.25], ["Ag", "4e", 0, 0.6727, 0.25], ["Pu", "4a", 0, 0, 0], ["Cl", "4e", 0, 0.0949, 0.25], ["Cl", "8f", 0.1194, 0.1976, 0.6036], ["Cl", "8f", 0.1862, 0.4354, 0.9636]], "relaxed_in": "r²SCAN+rVV10", "starting_structure": "a calculated one from the Alexandria database"}, "ground_state": {"method": "r²SCAN+rVV10", "program": "dft", "energy_above_hull_meV_per_atom": 76, "band_gap_eV": 1.05, "band_gap_with_spin_orbit_eV": 0.91, "magnetic_order": "ferromagnetic", "kind_of_order_is_decided_in_this_method": false}, "notes_on_the_results": {"notes": ["Both edges belong to the majority spin.", "The valence bands are as high at Γ, to within 0.01 eV.", "HSE06 with spin–orbit coupling isn't set up here for magnets. The change that the coupling makes in r²SCAN+rVV10 would leave a gap of 3.36 eV, but what it does to this partly filled shell there needn't hold in HSE06.", "The remaining notes are on the crystal's structure and ground state.", "The ground state's moments on plutonium are the spins alone, without the orbital moments that spin–orbit coupling brings. The real moments on plutonium, and their order, may be quite different, or they may vanish.", "The magnetic order is undecided, since the lowest states are too close to rank with confidence."]}, "run_times": {"this_property": ["HSE06 single point with band energies, 2 runs (16 atoms, 18 k-points, bands at 6 k-points, spin-polarised): 11 to 13 min each on 16 vCPUs (Intel Xeon).", "PBEsol+U single point, 2 runs (16 atoms, 9 k-points, spin-polarised): 26 to 38 s each on 4 vCPUs (Intel Xeon).", "PBEsol+U search for the lowest filling of the orbitals (16 atoms, 9 k-points, spin-polarised, light settings): 1.7 min on 4 vCPUs (Intel Xeon).", "Together these used 6.7 vCPU-hours."]}}